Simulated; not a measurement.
{"material": "amorphous Y₀.₈Ga₀.₂O₁.₅ on monolayer MoS₂", "family": "amorphous insulators on monolayer channels", "design": {"channel": "MoS2", "host": "Y", "guest": "Ga", "share": 0.2, "nitrogen": 0}, "what": "one periodic stack of amorphous Y₀.₈Ga₀.₂O₁.₅ and monolayer MoS₂, with two interfaces", "formula": "Ga9Mo12Y37H8O73S24", "method": "A stack is periodic, with one perfect trigonal prismatic sheet of 12 formula units between the two faces of a film of the insulator. The film was melted and quenched alone by the learned potential PET-MAD, with every mass set to 25 u, and four hydrogens on each face, which extra anions balance (two H₂O in an oxide). Restraints kept it within 21 Å, the anions apart, and each hydrogen on an anion near its face. That potential, with D3's dispersion, laid the sheet on the film and set the stack's height. Then r²SCAN+rVV10 relaxed its atoms for up to about eight steps at Γ, and r²SCAN at one other k-point lined up the sheet and the film's middle by the potentials at their atoms. The insulator's edges are medians over 6 cells of the glass alone, which PET-MAD quenched and r²SCAN relaxed. They are from PBE0 with 1/ε∞ of exact exchange, in one snapshot of PET-MAD's zero-point and 300 K vibrations. The sheet is cut from the 2H crystal, as r²SCAN+rVV10 relaxes that. Its edges are the free sheet's in HSE06, each moved as spin–orbit coupling moves r²SCAN's. The code is our DFT code, but for the crystal, the spin–orbit shifts and the glass's ε∞, which are VASP's.", "check_against_measurements": {"summary": "This method failed its check, against 20 barriers for holes by photoemission on MoS₂ and WS₂ of one or more layers. A change of insulator was 1.31 eV off (root mean square), where 0.5 was allowed and predicting no change gives 1.28. The values were 1.0 eV off, and the worst, one each of TiO₂ and ZnO, 2.5 eV. Three changes of channel on silica were 0.95 eV off, against 0.57. Six conduction edges by internal photoemission were from 0.4 eV too low to 1.4 eV too high. These figures are from before hydrogen was tethered to the anions in the melt. The channel's gap, which the barrier for electrons subtracts, is unchecked, as are the density, the permittivity and the bonds.", "properties": {}}, "caveats": ["The barriers rest on the dipoles of the film's faces, which the potential and the assumed amount of hydrogen set, and the standard errors leave that out. The potential feels no long-range field, and nothing keeps a film unpolarised. So a stack's barriers are for the film's middle, between faces whose own can differ by 2 eV. An insulator that is grown on a sheet may meet it quite differently, and its screening of the sheet's gap isn't included.", "A stack has a gap if r²SCAN gives it over 0.3 eV at its one k-point. The others are averaged in, and the mean is unsound if they are the majority.", "By our own rule, a cell is partly crystallised if its cations' strongest Bragg peak is over half a perfect crystal's. Glassy ones have 0.15 to 0.4 of it, and some lie between.", "The hybrid's gaps of these glasses can miss those of real films by about 2 eV either way. Silica's is 9.9 eV against a measured 8.9 (Afanas'ev and Stesmans, 2000).", "The quick quench leaves defects in some films, such as molecules of water, or silicon with under four anions."], "this_stack": {"electron_barrier_ev": 3.424, "hole_barrier_ev": 0.023, "r2scan_gap_at_one_k_point_ev": 1.031}, "mean_of_all_stacks": {"electron_barrier_ev": 3.084, "hole_barrier_ev": 0.362, "percent_with_a_gap": 100.0}, "partly_crystallised": false, "strongest_bragg_peak_of_the_cations": 0.294, "closest_pair_across_without_hydrogen": {"atoms": "S–O", "angstrom": 2.97}, "hydrogens_on_no_anion": 0, "oxygens_with_two_or_more_hydrogens": 0, "quench_ps": 14.1, "structure_from_learned_potential": {"lattice_angstrom": [[11.0, 0.0, 0.0], [-5.5, 9.526, 0.0], [0.0, 0.0, 25.922]], "sites_fractional": [["Mo", 0.154, 0.6444, 0.0652], ["S", 0.8225, 0.3126, 0.0054], ["S", 0.821, 0.3121, 0.1254], ["Mo", 0.324, 0.9792, 0.0639], ["S", 0.9864, 0.6435, 0.0055], ["S", 0.9873, 0.6454, 0.1256], ["Mo", 0.156, 0.1466, 0.0651], ["S", 0.8209, 0.8115, 0.0052], ["S", 0.8217, 0.8118, 0.1248], ["Mo", 0.3195, 0.4768, 0.0663], ["S", 0.9881, 0.1459, 0.0056], ["S", 0.9889, 0.1463, 0.1257], ["Mo", 0.4891, 0.8125, 0.0657], ["S", 0.1548, 0.4783, 0.0056], ["S", 0.1534, 0.4788, 0.1257], ["Mo", 0.4887, 0.3127, 0.065], ["S", 0.1532, 0.9765, 0.0054], ["S", 0.1588, 0.9791, 0.123], ["Mo", 0.6552, 0.6434, 0.0658], ["S", 0.3223, 0.3141, 0.0055], ["S", 0.3225, 0.3116, 0.1255], ["Mo", 0.8218, 0.9787, 0.0656], ["S", 0.4876, 0.643, 0.0079], ["S", 0.487, 0.6452, 0.1254], ["Mo", 0.6555, 0.1457, 0.0651], ["S", 0.3234, 0.8107, 0.005], ["S", 0.3218, 0.8132, 0.1247], ["Mo", 0.8207, 0.4777, 0.0655], ["S", 0.4894, 0.1473, 0.0046], ["S", 0.4884, 0.1456, 0.1244], ["Mo", 0.9871, 0.8101, 0.0651], ["S", 0.6557, 0.4787, 0.0051], ["S", 0.6544, 0.4762, 0.1254], ["Mo", 0.9881, 0.3126, 0.0656], ["S", 0.6556, 0.9779, 0.0055], ["S", 0.6555, 0.9794, 0.1256], ["Y", 0.4675, 0.248, 0.8582], ["Y", 0.3891, 0.7759, 0.5465], ["O", 0.7044, 0.6779, 0.5322], ["Y", 0.9949, 0.707, 0.7329], ["Y", 0.0489, 0.4595, 0.7973], ["O", 0.2653, 0.4601, 0.4249], ["O", 0.0276, 0.2025, 0.4455], ["O", 0.6886, 0.1168, 0.6338], ["O", 0.4396, 0.6423, 0.7113], ["O", 0.6067, 0.4948, 0.8569], ["Y", 0.1981, 0.3068, 0.3598], ["Y", 0.9089, 0.822, 0.5865], ["O", 0.3896, 0.4258, 0.3137], ["O", 0.8781, 0.1859, 0.7714], ["O", 0.0554, 0.9038, 0.7799], ["Ga", 0.1951, 0.3366, 0.4797], ["O", 0.629, 0.2739, 0.8002], ["O", 0.5451, 0.8644, 0.8201], ["O", 0.8561, 0.7619, 0.8654], ["O", 0.1533, 0.4191, 0.7319], ["Y", 0.0963, 0.2029, 0.6099], ["Y", 0.9396, 0.0253, 0.7386], ["O", 0.735, 0.084, 0.3774], ["O", 0.5581, 0.087, 0.8858], ["Y", 0.9235, 0.073, 0.2603], ["Y", 0.8623, 0.9079, 0.3722], ["O", 0.1287, 0.7219, 0.391], ["O", 0.4859, 0.7021, 0.897], ["O", 0.4515, 0.1089, 0.3133], ["O", 0.7712, 0.5897, 0.7661], ["O", 0.3785, 0.9643, 0.5693], ["Ga", 0.5604, 0.1134, 0.6796], ["O", 0.8145, 0.3716, 0.5609], ["Ga", 0.597, 0.6594, 0.588], ["O", 0.145, 0.7543, 0.9019], ["Ga", 0.8774, 0.346, 0.3028], ["O", 0.4217, 0.6238, 0.5889], ["Y", 0.303, 0.079, 0.5239], ["Y", 0.2694, 0.967, 0.375], ["O", 0.2083, 0.6811, 0.6089], ["Ga", 0.8867, 0.0804, 0.4924], ["Y", 0.2879, 0.6702, 0.4187], ["Y", 0.6485, 0.665, 0.7035], ["O", 0.8551, 0.7291, 0.4272], ["Y", 0.2174, 0.8832, 0.6326], ["O", 0.7783, 0.8738, 0.2884], ["O", 0.982, 0.7898, 0.6605], ["O", 0.3159, 0.2714, 0.4933], ["O", 0.7156, 0.8184, 0.6307], ["O", 0.0329, 0.106, 0.3297], ["Y", 0.2633, 0.5394, 0.6526], ["O", 0.2466, 0.6531, 0.8155], ["O", 0.0267, 0.374, 0.345], ["Y", 0.6015, 0.9723, 0.4424], ["O", 0.3549, 0.2202, 0.3869], ["O", 0.9066, 0.0385, 0.5601], ["O", 0.7443, 0.8322, 0.7611], ["Y", 0.6506, 0.7294, 0.8391], ["O", 0.1963, 0.9591, 0.4553], ["O", 0.7808, 0.9226, 0.454], ["Y", 0.2788, 0.0366, 0.7523], ["Y", 0.0395, 0.5011, 0.5573], ["O", 0.0463, 0.3817, 0.6292], ["O", 0.3896, 0.1002, 0.6684], ["O", 0.5273, 0.2864, 0.5602], ["Y", 0.8907, 0.2961, 0.6875], ["O", 0.3172, 0.9641, 0.8282], ["Y", 0.3658, 0.8193, 0.8755], ["O", 0.2445, 0.1178, 0.8984], ["O", 0.9058, 0.0931, 0.662], ["O", 0.9372, 0.5351, 0.2766], ["O", 0.1357, 0.0072, 0.5849], ["O", 0.6461, 0.6259, 0.2264], ["O", 0.6182, 0.9439, 0.5526], ["O", 0.5044, 0.1441, 0.4704], ["Y", 0.5531, 0.6511, 0.3015], ["O", 0.4247, 0.9001, 0.3851], ["Y", 0.6619, 0.0927, 0.8048], ["O", 0.9998, 0.9428, 0.2214], ["O", 0.9487, 0.4901, 0.7328], ["O", 0.703, 0.5689, 0.3192], ["Y", 0.8746, 0.2968, 0.415], ["O", 0.2286, 0.8197, 0.7152], ["Y", 0.7405, 0.4881, 0.5175], ["O", 0.4697, 0.7998, 0.2764], ["Y", 0.6332, 0.6818, 0.4507], ["O", 0.1566, 0.1296, 0.7129], ["O", 0.194, 0.6632, 0.4951], ["O", 0.7959, 0.181, 0.2671], ["Ga", 0.6645, 0.3993, 0.7482], ["O", 0.6004, 0.4582, 0.4448], ["O", 0.5253, 0.4295, 0.7203], ["Ga", 0.4549, 0.2798, 0.4486], ["O", 0.6795, 0.3083, 0.6894], ["Y", 0.2993, 0.3444, 0.7357], ["Y", 0.3895, 0.7806, 0.7546], ["O", 0.6153, 0.7577, 0.3753], ["Y", 0.1001, 0.9043, 0.863], ["O", 0.6525, 0.5573, 0.6283], ["O", 0.1242, 0.3528, 0.5402], ["O", 0.8942, 0.4924, 0.452], ["O", 0.9332, 0.5309, 0.8471], ["O", 0.3049, 0.356, 0.6449], ["Y", 0.8821, 0.597, 0.3698], ["Y", 0.0474, 0.7397, 0.4683], ["O", 0.9797, 0.8109, 0.3307], ["Y", 0.4962, 0.3372, 0.6371], ["O", 0.9537, 0.673, 0.5461], ["Y", 0.8649, 0.7314, 0.2605], ["O", 0.4725, 0.7521, 0.4701], ["O", 0.7749, 0.1643, 0.4846], ["Ga", 0.7977, 0.5751, 0.8435], ["O", 0.5314, 0.0097, 0.7368], ["Y", 0.6333, 0.1592, 0.5498], ["Ga", 0.7495, 0.9935, 0.608], ["Y", 0.5835, 0.0171, 0.3153], ["O", 0.7542, 0.3517, 0.3519], ["Y", 0.5316, 0.3333, 0.3308], ["O", 0.3406, 0.2325, 0.7962], ["H", 0.4163, 0.7858, 0.2454], ["H", 0.037, 0.5769, 0.2716], ["H", 0.084, 0.971, 0.2018], ["H", 0.6211, 0.6503, 0.1942], ["H", 0.2173, 0.158, 0.9259], ["H", 0.6125, 0.1117, 0.9171], ["H", 0.0709, 0.6614, 0.8897], ["H", 0.4601, 0.6318, 0.9233]]}, "structure_after_r2scan": {"lattice_angstrom": [[11.0, 0.0, 0.0], [-5.5, 9.526, 0.0], [0.0, 0.0, 25.922]], "sites_fractional": [["Mo", 0.1536, 0.6168, 0.0653], ["S", 0.8199, 0.2835, 0.0054], ["S", 0.8202, 0.2832, 0.1264], ["Mo", 0.321, 0.95, 0.0649], ["S", 0.9858, 0.6154, 0.0054], ["S", 0.9876, 0.6172, 0.1261], ["Mo", 0.154, 0.1162, 0.0661], ["S", 0.8196, 0.7824, 0.0053], ["S", 0.8224, 0.784, 0.1255], ["Mo", 0.3188, 0.449, 0.067], ["S", 0.9874, 0.1167, 0.0057], ["S", 0.9869, 0.1178, 0.126], ["Mo", 0.4877, 0.7836, 0.0659], ["S", 0.1541, 0.45, 0.0055], ["S", 0.1518, 0.4504, 0.1264], ["Mo", 0.4876, 0.2839, 0.0667], ["S", 0.153, 0.9495, 0.0052], ["S", 0.1558, 0.9491, 0.1252], ["Mo", 0.6544, 0.616, 0.0665], ["S", 0.3213, 0.2848, 0.0067], ["S", 0.3198, 0.2823, 0.1271], ["Mo", 0.8206, 0.9498, 0.0658], ["S", 0.4866, 0.6139, 0.0076], ["S", 0.4861, 0.6166, 0.1263], ["Mo", 0.6542, 0.1167, 0.066], ["S", 0.3222, 0.7832, 0.005], ["S", 0.3205, 0.7837, 0.1256], ["Mo", 0.82, 0.4496, 0.0662], ["S", 0.488, 0.1189, 0.0059], ["S", 0.4868, 0.1156, 0.1262], ["Mo", 0.9875, 0.783, 0.0654], ["S", 0.6537, 0.4498, 0.006], ["S", 0.6544, 0.4503, 0.1271], ["Mo", 0.9866, 0.2839, 0.0657], ["S", 0.654, 0.9499, 0.0055], ["S", 0.6543, 0.9499, 0.1264], ["Y", 0.4659, 0.2562, 0.8555], ["Y", 0.3887, 0.7821, 0.5459], ["O", 0.7014, 0.6802, 0.5312], ["Y", 0.9909, 0.7127, 0.7324], ["Y", 0.0413, 0.4619, 0.7965], ["O", 0.2615, 0.4665, 0.4249], ["O", 0.0281, 0.205, 0.4445], ["O", 0.6864, 0.1232, 0.6327], ["O", 0.433, 0.642, 0.7126], ["O", 0.6035, 0.5001, 0.8582], ["Y", 0.2047, 0.3171, 0.3597], ["Y", 0.9065, 0.8282, 0.586], ["O", 0.4012, 0.4416, 0.3163], ["O", 0.8739, 0.1911, 0.7715], ["O", 0.0507, 0.9098, 0.7785], ["Ga", 0.1929, 0.3413, 0.4793], ["O", 0.6262, 0.2799, 0.7987], ["O", 0.5397, 0.8693, 0.8192], ["O", 0.8529, 0.7713, 0.8642], ["O", 0.1454, 0.4254, 0.7308], ["Y", 0.0931, 0.2083, 0.6097], ["Y", 0.9357, 0.0308, 0.7375], ["O", 0.7415, 0.0929, 0.3767], ["O", 0.5532, 0.0947, 0.8844], ["Y", 0.9255, 0.0828, 0.2629], ["Y", 0.8694, 0.9203, 0.3744], ["O", 0.1319, 0.7332, 0.3917], ["O", 0.49, 0.7155, 0.899], ["O", 0.4609, 0.1263, 0.315], ["O", 0.7667, 0.5981, 0.767], ["O", 0.3754, 0.9684, 0.569], ["Ga", 0.5562, 0.1177, 0.6781], ["O", 0.8119, 0.379, 0.5592], ["Ga", 0.5947, 0.6633, 0.5871], ["O", 0.143, 0.7619, 0.9042], ["Ga", 0.8831, 0.358, 0.3024], ["O", 0.4203, 0.6304, 0.5889], ["Y", 0.3051, 0.0907, 0.526], ["Y", 0.2744, 0.9796, 0.3764], ["O", 0.2065, 0.6866, 0.608], ["Ga", 0.8872, 0.0874, 0.4925], ["Y", 0.2895, 0.6785, 0.4183], ["Y", 0.6437, 0.6699, 0.703], ["O", 0.8584, 0.7365, 0.4287], ["Y", 0.2133, 0.8861, 0.6315], ["O", 0.7849, 0.8838, 0.29], ["O", 0.978, 0.7966, 0.6605], ["O", 0.3188, 0.2836, 0.4936], ["O", 0.7124, 0.8234, 0.6298], ["O", 0.0402, 0.1156, 0.33], ["Y", 0.2604, 0.545, 0.6514], ["O", 0.2417, 0.6567, 0.8156], ["O", 0.0324, 0.3825, 0.3435], ["Y", 0.6048, 0.9789, 0.4416], ["O", 0.3511, 0.2267, 0.3873], ["O", 0.9047, 0.0439, 0.5601], ["O", 0.739, 0.839, 0.7604], ["Y", 0.6473, 0.7364, 0.837], ["O", 0.2011, 0.9705, 0.4565], ["O", 0.7818, 0.9287, 0.4545], ["Y", 0.2725, 0.0432, 0.7501], ["Y", 0.0373, 0.506, 0.5562], ["O", 0.0434, 0.3884, 0.6285], ["O", 0.3849, 0.1047, 0.6682], ["O", 0.5197, 0.2856, 0.5607], ["Y", 0.8866, 0.3008, 0.6861], ["O", 0.3118, 0.9649, 0.8259], ["Y", 0.3617, 0.8235, 0.8735], ["O", 0.2419, 0.1182, 0.8987], ["O", 0.9023, 0.0995, 0.6615], ["O", 0.9453, 0.5479, 0.276], ["O", 0.1327, 0.0126, 0.5848], ["O", 0.6565, 0.6475, 0.2245], ["O", 0.6175, 0.951, 0.5513], ["O", 0.5065, 0.1547, 0.4696], ["Y", 0.5622, 0.6656, 0.3023], ["O", 0.4287, 0.9091, 0.3839], ["Y", 0.6574, 0.0969, 0.8028], ["O", 0.0056, 0.9541, 0.2196], ["O", 0.9317, 0.4896, 0.7342], ["O", 0.7111, 0.5816, 0.3183], ["Y", 0.8815, 0.3046, 0.4145], ["O", 0.2225, 0.8228, 0.7145], ["Y", 0.7455, 0.4977, 0.5138], ["O", 0.4862, 0.8178, 0.2725], ["Y", 0.6335, 0.6887, 0.45], ["O", 0.153, 0.138, 0.7125], ["O", 0.1951, 0.6691, 0.4946], ["O", 0.8001, 0.1921, 0.2664], ["Ga", 0.6693, 0.4077, 0.7466], ["O", 0.6016, 0.4635, 0.4395], ["O", 0.5241, 0.4344, 0.7207], ["Ga", 0.4536, 0.287, 0.4487], ["O", 0.6756, 0.3126, 0.6877], ["Y", 0.2968, 0.3538, 0.735], ["Y", 0.3833, 0.7847, 0.7535], ["O", 0.6212, 0.7704, 0.3754], ["Y", 0.0977, 0.9081, 0.8606], ["O", 0.6483, 0.5625, 0.6286], ["O", 0.1195, 0.3553, 0.5395], ["O", 0.8993, 0.5002, 0.4518], ["O", 0.9345, 0.5455, 0.847], ["O", 0.3022, 0.3621, 0.6449], ["Y", 0.8894, 0.6078, 0.3713], ["Y", 0.0539, 0.7515, 0.4693], ["O", 0.9869, 0.8234, 0.3319], ["Y", 0.4937, 0.3424, 0.637], ["O", 0.9537, 0.6803, 0.5457], ["Y", 0.8725, 0.7421, 0.2632], ["O", 0.4738, 0.759, 0.4693], ["O", 0.7773, 0.1726, 0.4837], ["Ga", 0.7943, 0.5833, 0.8427], ["O", 0.5294, 0.0124, 0.7348], ["Y", 0.6327, 0.1667, 0.5485], ["Ga", 0.7463, 0.9987, 0.6071], ["Y", 0.5869, 0.0289, 0.3156], ["O", 0.7633, 0.3646, 0.3522], ["Y", 0.5406, 0.3489, 0.3359], ["O", 0.3324, 0.2374, 0.796], ["H", 0.4218, 0.7984, 0.2446], ["H", 0.0459, 0.5904, 0.2736], ["H", 0.1059, 0.9946, 0.2179], ["H", 0.6398, 0.7014, 0.1991], ["H", 0.2121, 0.1627, 0.9236], ["H", 0.6108, 0.1224, 0.915], ["H", 0.0686, 0.6701, 0.8907], ["H", 0.4659, 0.6413, 0.9235]]}, "definitions": "The barrier for holes is the channel's valence edge less the insulator's, and that for electrons is the insulator's conduction edge less the channel's. By our own rule, the glass's valence edge passes over one filled level for every 20 anions, which in oxides usually puts it 0.2 to 0.7 eV under the highest, and with nitrogen can put it further. Its conduction edge passes over up to as many empty levels that are spread over fewer than ten atoms.", "run_times": ["r²SCAN and HSE06 on the channel in our DFT code, 2 runs (3 to 12 atoms): 8 to 30 s each on 16 vCPUs (AMD EPYC, Intel Xeon).", "melt, quench and vibrations of the glass with PET-MAD, 6 runs (100 atoms): 1,269 to 1,953 s each on 4 vCPUs (AMD EPYC).", "r²SCAN relaxation of the glass in our DFT code, 6 runs (100 atoms): 99 to 642 s each on 16 vCPUs (AMD EPYC, Intel Xeon).", "levels of the glass in our DFT code, once with HSE06 and twice with dielectric-dependent PBE0, 6 runs (100 atoms): 203 to 307 s each on 16 vCPUs (AMD EPYC).", "melt and quench of the film with PET-MAD, 16 runs (127 atoms): 789 to 1,970 s each on 4 vCPUs (AMD EPYC, Intel Xeon).", "relaxation of the sheet on the film with PET-MAD and D3, 16 runs (163 atoms): 282 to 699 s each on 4 vCPUs (AMD EPYC, Intel Xeon).", "r²SCAN+rVV10 relaxation of the stack in our DFT code, 16 runs (163 atoms): 71 to 140 s each on 16 vCPUs (AMD EPYC)."]}